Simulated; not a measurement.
{"formula": "TaS3", "space_group": "P2_1/m", "property": "band gap", "method": {"name": "HSE06, without phonons or spin–orbit coupling, but for the values that name the coupling", "program": "dft"}, "notes": ["HSE06's band edges were sought on its k-mesh, at points where the ground state's bands lie at or near their edges, and where its own levels pointed to a narrower gap. So a place that symmetry doesn't fix is usually taken from those bands, and is only rough.", "The change that spin–orbit coupling makes to the gap is from HSE06 made self-consistent with it.", "Coordinates of k are in the reciprocal axes of the conventional cell.", "The remaining notes are on the crystal's structure and ground state.", "A crystal with this formula and space group has been made, but this one began from another, predicted structure, and needn't have the same arrangement of atoms."], "values": {"band_gap_eV": 0.48, "gap_type": "indirect", "valence_top_at": "near k = (0.33, 0.15, −0.13)", "conduction_bottom_at": "zone-boundary point k = (0.5, 0, 0)", "least_direct_gap_eV": 0.74, "least_direct_gap_at": "near k = (0.48, 0.05, −0.08)", "band_gap_with_spin_orbit_eV": 0.49, "least_direct_gap_with_spin_orbit_eV": 0.72}, "measured": ["Measured on TaS3 (orthorhombic, C2221): band gap 0.11 eV (charge-density-wave (Peierls) gap 2Δ, below the Peierls transition, magnetic susceptibility vs temperature).", "Measured on TaS3 (orthorhombic, C2221): band gap 0.14 eV (Peierls gap 2Δ of the charge-density-wave state).", "Measured on TaS3 (orthorhombic, C2221): band gap 0.14 eV (Peierls (CDW) gap 2Δ, below the Peierls transition, resistivity)."], "structure": {"cell": {"a": 9.404, "b": 3.386, "c": 9.869, "beta": 107.43}, "sites": [["Ta", "2e", 0.0529, 0.25, 0.3294], ["Ta", "2e", 0.37, 0.25, 0.8078], ["S", "2e", 0.1157, 0.25, 0.6028], ["S", "2e", 0.4307, 0.25, 0.0896], ["S", "2e", 0.5901, 0.25, 0.3679], ["S", "2e", 0.7387, 0.25, 0.6007], ["S", "2e", 0.7983, 0.25, 0.1297], ["S", "2e", 0.9188, 0.25, 0.8396]], "relaxed_in": "r²SCAN+rVV10", "starting_structure": "a guess, made by putting other elements into another crystal's structure, and relaxing or resizing it with learned potentials"}, "ground_state": {"method": "r²SCAN+rVV10", "program": "dft", "energy_above_hull_meV_per_atom": 8, "band_gap_eV": 0.14, "band_gap_with_spin_orbit_eV": 0.15, "magnetic_order": "none"}, "notes_on_the_results": {"notes": ["The remaining notes are on the crystal's structure and ground state.", "The crystal lies 8 meV per atom above another structure of this formula, a measured one (COD 4514335) in space group P2_1/m too but with its atoms arranged differently."], "on_the_method": {"known_error": "In our tests on 27 semiconductors to which it gave under 1 eV, HSE06 missed the measured gap by 0.2 eV on average."}}, "run_times": {"this_property": ["HSE06 single point with band energies, 4 runs (16 atoms): from 17 s (18 k-points, bands at 3 k-points) to 38 s (48 k-points, bands at 5 k-points) on 16 vCPUs (AMD EPYC), summing to 2.0 min.", "HSE06 single point (16 atoms, 48 k-points): 48 s on 16 vCPUs (AMD EPYC).", "HSE06+SOC single point with band energies (16 atoms, 18 k-points, bands at 3 k-points): 2.1 min on 16 vCPUs (AMD EPYC).", "Together these used 79 vCPU-minutes."]}}